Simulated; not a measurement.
{"formula": "Bi8Se9", "space_group": "R-3m", "property": "electron–phonon coupling and superconductivity", "method": {"name": "An attempt at harmonic phonons and their coupling to the electrons by linear response in r²SCAN, without spin–orbit coupling", "program": "dft", "known_error": "In our tests on 39 superconductors it gave 0.3 to 5.5 times the measured transition temperature, and typically 1.3 times, on 20 its λ was typically 1.5 times the value inferred from experiment, and a few metals that hardly superconduct, or don't, got transitions of up to 12 K."}, "notes": ["The run wasn't on the structure given, but on the one to which it relaxes again in r²SCAN without dispersion forces."], "caution": "The crystal's structure or ground state is in some doubt; see the notes after the results.", "values": {"electron_phonon_coupling_lambda": null, "superconducting_temperature_K": null}, "structure": {"cell": {"a": 4.19, "c": 99.802}, "sites": [["Bi", "6c", 0, 0, 0.1154], ["Bi", "6c", 0, 0, 0.1755], ["Bi", "6c", 0, 0, 0.3525], ["Bi", "6c", 0, 0, 0.4106], ["Se", "3a", 0, 0, 0], ["Se", "6c", 0, 0, 0.0621], ["Se", "6c", 0, 0, 0.2367], ["Se", "6c", 0, 0, 0.2989], ["Se", "6c", 0, 0, 0.4643]], "relaxed_in": "r²SCAN+rVV10", "starting_structure": "a calculated one from the Materials Project"}, "ground_state": {"method": "r²SCAN+rVV10", "program": "dft", "energy_above_hull_meV_per_atom": 4, "magnetic_order": "none"}, "notes_on_the_results": {"notes": ["No value is given. On its mesh of k-points, and without spin–orbit coupling, r²SCAN gives it a gap of about 0.1 eV, so the linear response wasn't started. The crystal may be a semiconductor, or a semimetal whose small pockets that mesh misses.", "The remaining notes are on the crystal's structure and ground state.", "The ground state's bands, in r²SCAN+rVV10, touch or overlap only slightly, and that functional can close a real gap.", "Spin–orbit coupling takes the ground state's density of states at the Fermi level from 0.04 to 0.09 per eV per atom."]}, "run_times": {"this_property": ["r²SCAN single point (17 atoms, 49 k-points): 13 s on 4 vCPUs (AMD EPYC).", "r²SCAN relaxation, 2 runs (17 atoms, 6 steps): 12 s (49 k-points) and 12 s (100 k-points) on 16 vCPUs (AMD EPYC).", "Together these used 7.3 vCPU-minutes."]}}